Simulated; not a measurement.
{"formula": "Mn2Pd3O8", "space_group": "C2/m", "property": "Bader charges", "method": {"name": "r²SCAN+U (U = 1.7 eV on Mn), with Bader's analysis of the density", "program": "our DFT code", "known_error": "In our tests on over 100 crystals, our DFT code's and VASP's mean charges of an element differed by 0.01 e in the median, and by about 0.3 e at most, in perchlorates, where our DFT code's match a calculation with all the electrons."}, "notes": ["Sites are numbered by element in the order of the structure's list, and are given only where an element's atoms differ by 0.05 e or more.", "A Bader charge is not an oxidation state: in a salt it's usually smaller, and in an alloy it also counts how the atoms share the space.", "Our own script averages the atoms' charges, and gives any maximum of the density on a bond between two like atoms of a non-metal or metalloid to those atoms.", "The remaining notes are on the crystal's structure and ground state.", "In our tests on oxides of divalent Mn or Ni, the gap in r²SCAN with a U was mostly too narrow, by up to 1.8 eV.", "r²SCAN+U can choose the wrong magnetic order, or give one to a crystal that really has none."], "structure": {"cell": {"a": 10.185, "b": 5.988, "c": 5.169, "beta": 104.13}, "sites": [["Mn", "4i", 0.2918, 0, 0.8887], ["Pd", "2a", 0, 0, 0], ["Pd", "4h", 0, 0.2523, 0.5], ["O", "4i", 0.1034, 0, 0.3825], ["O", "4i", 0.3948, 0, 0.6021], ["O", "8j", 0.1186, 0.2267, 0.8742]], "relaxed_in": "r²SCAN+U (U = 1.7 eV on Mn)", "starting_structure": "a calculated one from the Alexandria database"}, "values": {"mean_charges_e": {"Mn": 1.6, "Pd": 1.48, "O": -0.96}, "charges_of_unlike_sites_e": {"O1": -0.83, "O2": -0.95, "O3": -1.02}, "mean_basin_volumes_Å3": {"Mn": 11.2, "Pd": 11.0, "O": 12.2}}, "ground_state": {"method": "r²SCAN+U", "program": "our DFT code", "energy_above_hull_meV_per_atom": 116, "magnetic_order": "antiferromagnetic"}, "run_times": {"this_property": ["Our DFT code, r²SCAN+U single point with Bader charges (13 atoms, 297 k-points, spin-polarised): 50 s on 16 vCPUs (AMD EPYC)."]}}